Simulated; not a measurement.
{"formula": "SrIn5", "space_group": "Cmmm", "property": "relaxed structure and formation energy", "method": {"name": "r²SCAN", "program": "dft", "known_error": "On alloys and other crystals with few anions or none in our tests, it missed measured formation enthalpies by 0.05 eV per atom and volumes by 1.5% on average. Its competing phases and elements may have used any of our builds. Put on one zero, their energies agreed within 0.13 meV per atom in nine of ten, but about one magnetic run in fifty ended in another state."}, "notes": ["A learned potential took the relaxation's first steps, and DFT finished it. No distortion of lower symmetry was looked for, except any that an order of spins or orbitals brings, so the crystal may be unstable against one.", "The hull is built from a list of measured and predicted phases of these elements, in the same method. Most of those were relaxed by a learned potential and then loosely by DFT, which in a few left the potential's cell as it was.", "The states at the Fermi level are averaged over about 0.1 eV.", "A label such as In1 counts that element's sites, in the structure's order.", "The formation energy is relative to fcc Sr (ferromagnetic in r²SCAN, unlike the real metal; the moments lower that metal by about 8 meV per Sr atom) and tetragonal In."], "values": {"formation_energy_eV_per_atom": -0.271, "energy_above_hull_meV_per_atom": 71, "cohesive_energy_eV_per_atom": 2.57, "band_gap_eV": 0.0, "states_at_fermi_level_per_eV_per_atom": 0.44, "unenhanced_sommerfeld_coefficient_mJ_per_K2_per_mol_of_atoms": 1.04, "density_g_per_cm3": 6.62, "volume_Å3_per_atom": 27.66, "magnetic_order": "none", "dimensions_of_bonding": 3, "is_polar": false, "nearest_neighbours_Å": {"In–In": 3.09, "Sr–In": 3.45}, "neighbours": {"Sr": "12 In (4 at 3.45, 4 at 3.46 and 4 at 3.47 Å) [cuboctahedron]", "In1": "8 In (4 at 3.39 and 4 at 3.52 Å) and 4 Sr at 3.47 Å [cuboctahedron]", "In2": "10 In at 3.09 to 3.52 Å and 2 Sr at 3.45 Å [cuboctahedron]", "In3": "10 In at 3.21 to 3.47 Å and 2 Sr at 3.46 Å [cuboctahedron]"}, "lowest_mixture_of_other_formulas": [{"formula": "SrIn6", "space_group": "P4/nbm", "share_of_atoms": 0.583, "formation_energy_eV_per_atom": -0.297, "structure_is_from": "Alexandria"}, {"formula": "SrIn4", "space_group": "I4/mmm", "share_of_atoms": 0.417, "formation_energy_eV_per_atom": -0.407, "structure_is_from": "the Materials Project"}], "energy_above_that_mixture_meV_per_atom": 71}, "structure": {"cell": {"a": 4.803, "b": 13.825, "c": 4.999}, "sites": [["Sr", "2a", 0, 0, 0], ["In", "2c", 0.5, 0, 0.5], ["In", "4i", 0, 0.3206, 0], ["In", "4j", 0, 0.173, 0.5]], "relaxed_in": "r²SCAN", "before_relaxation": {"source": "a calculated one from the Alexandria database", "space_group": "Cmmm", "cell": {"a": 4.88, "b": 13.982, "c": 4.978}, "sites": [["Sr", "2a", 0, 0, 0], ["In", "2c", 0.5, 0, 0.5], ["In", "4i", 0, 0.3224, 0], ["In", "4j", 0, 0.1733, 0.5]]}}, "notes_on_the_results": {"notes": ["Another structure of this formula, one from Alexandria in space group P6/mmm, lies 29 meV per atom below the crystal. That structure has a formation energy of −0.300 eV per atom and 27.8 Å³ per atom, and is listed with 6 atoms in its primitive cell. On its own mesh of k-points, that structure's gap is zero in r²SCAN.", "No moments survive from a start with parallel spins."]}, "run_times": {"relaxation_and_ground_state": ["The learned potential PET-MAD, first guess at the structure, which DFT may not use (6 atoms): 12 s on 4 vCPUs (AMD EPYC).", "r²SCAN single point, 4 runs (6 atoms): from 9 s (200 k-points, light settings) to 21 s (540 k-points) on 4 vCPUs (Intel Xeon), summing to 53 s.", "r²SCAN relaxation (6 atoms, 240 k-points, 10 steps): 30 s on 4 vCPUs (Intel Xeon).", "r²SCAN single point with band energies (6 atoms, 270 k-points, bands at 245 k-points): 8 s on 16 vCPUs (Intel Xeon).", "Together these used 8.5 vCPU-minutes."]}}